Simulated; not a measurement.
{"subject": "Segregation of Si in place of Ni to the coincidence interface of Si-terminated NiSi2(111) with Si-terminated 3C-SiC(111)", "series": ["Guests in place of Ni at the coincidence interface of Si-terminated NiSi2(111) with Si-terminated 3C-SiC(111), in which the guest changes", "Si in place of Ni at the interfaces of NiSi2 (fluorite), in which the other material or the faces that meet changes"], "method": "Plane-wave PAW r²SCAN, at a cutoff of 480 eV, with no spin–orbit coupling, zero-point energy or entropy. The periodic cell has 212 sites and one guest for every 1.13 nm² of the interface, 11.4 Å from its images. Its size is fixed, and its second interface, whose atoms are held, is 12.8 Å away across the NiSi2. The learned potential PET-MAD proposed forms at the interface from 30 starts. r²SCAN relaxed 4 of those forms, mostly the likeliest to be lowest. The perfect crystal, in a cell of 96 sites, was searched likewise. A guest beside a vacancy wasn't tried, and a large one may lie lower there. Nor was it tried on the sites of the SiC or inside that, where it may lie lower. Relaxations ran to 0.015 eV/Å, looser than the program's default, on 4 k-points with a Gaussian smearing of 0.25 eV. Each energy is a single point on 24 k-points, at a smearing of 0.15 eV, with a search for lower electronic states, extrapolated to no smearing. In those the program solves a few k-points and interpolates to the rest, which isn't its default, and the search's trials take a coarser mesh. The other cells' meshes are about as dense. The other methods are such single points on r²SCAN's lowest structures, scaled to their own volume of NiSi2: PBEsol (390 eV, lengths × 1.0007) and RPBE (390 eV, lengths × 1.0174). Neighbours are an element's atoms up to 1.25 times as far as its nearest. A segregation energy is a form's energy less that of the guest's lowest form in the perfect crystal, so a negative one means that the interface binds it. Whether the guest would dissolve or precipitate isn't tested.", "known_errors": "In our tests on 6 cases at interfaces, twice the area moved the lowest segregation energy by 0.04 eV on average (8% of the mean size, and at most 0.11 eV), and the change in the work of separation by 0.07 eV on average (8% of the mean size, and at most 0.18 eV). Harder searches on other potentials found a form over 0.05 eV lower, in the bulk or at the interface, in none of 20 random cases, and on the faces in 4 of 20. None of those tests had a compound wire or SiO2. ", "lab_check": "Too few measurements could be compared to pass or fail our segregation energies at interfaces. Against the only one, a loosely measured enthalpy at Al's interface with Al₂O₃, r²SCAN bound the guest too weakly, by 57% of the measured size.", "clean_interface": {"method": "r²SCAN", "surface_cells_of_wire_and_partner": [9, 13], "angle_between_their_shortest_lattice_vectors_deg": 13.9, "wire_strain_percent": 0, "partner_principal_strains_percent": [2.9, 2.9], "wire_thickness_A": 12.8, "partner_thickness_A": 10.1, "wire_atoms_in_a_full_layer": 27, "wire_atoms_added_at_the_interface": 0, "wires_outer_layers": [{"atoms": 27, "spacing_from_the_partners_first_layer_A": 2.88}], "pairs_across_the_interface": {"Ni-C": {"shortest_A": 3.58}, "Ni-Si": {"shortest_A": 2.62, "within_2.82_A": {"pairs_per_nm2": 2.7, "mean_A": 2.62}}, "Si-C": {"shortest_A": 3.05}, "Si-Si": {"shortest_A": 2.33, "within_2.66_A": {"pairs_per_nm2": 8.8, "mean_A": 2.41}}}, "a_layer_of_the_wire": "It has 3 planes, over which its values are means. The outermost plane is 2.20 Å from the partner's first layer.", "work_of_separation_J_m2": 2.63, "work_of_adhesion_against_a_perfect_face_J_m2": 2.63, "work_of_parting_one_layer_within_the_wire_J_m2": 2.3, "found_by": "learned potentials' searches over translations and the number of the wire's formula units, with the lowest forms relaxed in r²SCAN. The orientation and termination were chosen, and the interface was kept sharp."}, "in_the_perfect_crystal": [{"form": "in place of Ni", "r²SCAN": {"site_without_the_guest": {"neighbours": "8 Si at a mean 2.33 Å", "Voronoi_volume_A3": 11.0}, "guest_to_neighbours_A": {"Si": [2.44, 2.44, 2.44, 2.44, 2.44, 2.44, 2.44, 2.44]}, "guest_Voronoi_volume_A3": 12.6, "largest_move_of_the_host_A": 0.11, "guest_Bader_charge_e": 0.21, "guest_Hirshfeld_moment_muB": 0.0}, "PBEsol": {"guest_Hirshfeld_moment_muB": 0.0}, "RPBE": {"guest_Hirshfeld_moment_muB": 0.0}}], "at_the_interface": [{"form": "in place of Ni, 1.6 Å from the plane", "such_places_per_nm2": 2.65, "r²SCAN": {"site_without_the_guest": {"neighbours": "8 Si at a mean 2.39 Å", "Voronoi_volume_A3": 12.0}, "guest_off_that_site_A": 0.35, "guest_to_neighbours_A": {"Si": [2.38, 2.42, 2.44, 2.45, 2.48, 2.5, 2.8, 2.87]}, "guest_Voronoi_volume_A3": 14.2, "largest_move_of_the_host_A": 0.28, "guest_Bader_charge_e": -0.18, "guest_Hirshfeld_moment_muB": 0.0}, "PBEsol": {"guest_Hirshfeld_moment_muB": 0.0}, "RPBE": {"guest_Hirshfeld_moment_muB": 0.0}}, {"form": "in place of Ni, 1.8 Å from the plane (the roomiest site)", "such_places_per_nm2": 2.65, "r²SCAN": {"site_without_the_guest": {"neighbours": "7 Si at a mean 2.34 Å", "Voronoi_volume_A3": 12.6}, "guest_to_neighbours_A": {"Si": [2.34, 2.36, 2.41, 2.43, 2.48, 2.5, 2.65]}, "guest_Voronoi_volume_A3": 14.7, "largest_move_of_the_host_A": 0.23, "guest_Bader_charge_e": -0.2, "guest_Hirshfeld_moment_muB": 0.0}}, {"form": "in place of Ni, 2.1 Å from the plane (the tightest site)", "such_places_per_nm2": 2.65, "r²SCAN": {"site_without_the_guest": {"neighbours": "7 Si at a mean 2.27 Å", "Voronoi_volume_A3": 11.7}, "guest_to_neighbours_A": {"Si": [2.33, 2.33, 2.35, 2.39, 2.43, 2.5, 2.56]}, "guest_Voronoi_volume_A3": 13.7, "largest_move_of_the_host_A": 0.21, "guest_Bader_charge_e": -0.19, "guest_Hirshfeld_moment_muB": 0.0}}], "cohesion": {"method": "The cell is parted between its two materials by 13 Å of vacuum, with a dipole correction, and relaxed. The change in the work of separation is the guest's energy on the faces less that in its lowest form at the interface (Rice and Wang's measure), so a positive one strengthens it and a negative one embrittles it. This is ideal brittle parting, with no plasticity, and it matters only as far as the guest gathers there. r²SCAN relaxed 3 of the potential's forms on the faces. The two materials stay joined at the cell's second interface.", "lab_check": "This sort missed its lab check, of the sign of a guest's effect on adhesion. With the guest in the lowest form that counted on either face, r²SCAN (in some cases r²SCAN+rVV10) had the right sign in 12 of 13 cases where it lowers a measured adhesion, and in 6 of 11 where it raises one (3 of 11 before we found values on oxides' faces unsound, and stopped counting them). With the guest kept on the wire's face those were 9 of 13 and 9 of 11. Most of the measurements are loose, and a bare face can be far more reactive than a real one.", "doubts": ["Some of these results are doubtful; see the notes after them."], "with_the_guest_on_the_face_of_the_wire": {"form": "1.4 Å beyond the outermost plane of the face of NiSi2, with one Ni site left empty 2.1 Å away", "r²SCAN": {"site_without_the_guest": {"neighbours": "7 Si at a mean 2.30 Å"}, "guest_off_that_site_A": 2.07, "guest_to_neighbours_A": {"Si": [2.43, 2.43, 2.43]}, "largest_move_of_the_host_A": 0.2, "guest_Bader_charge_e": 0.19, "guest_Hirshfeld_moment_muB": 0.0, "change_in_work_function_eV": 0.11}, "PBEsol": {"guest_Hirshfeld_moment_muB": 0.0}, "RPBE": {"guest_Hirshfeld_moment_muB": 0.0}, "change_in_work_of_separation_eV_per_guest": {"r²SCAN": -0.68, "PBEsol": -0.48, "RPBE": -0.39}, "at_this_coverage": {"r²SCAN": {"J_m2": -0.1, "percent_of_the_clean_work": -3.7}}}, "with_the_guest_on_the_face_of_the_other_material": {"form": "1.6 Å beyond the outermost plane of the face of SiC, with one Ni site left empty on the other face", "r²SCAN": {"site_without_the_guest": {"neighbours": "7 Si at a mean 2.30 Å"}, "guest_to_neighbours_A": {"C": [2.33], "Si": [2.4, 2.4, 2.41]}, "largest_move_of_the_host_A": 0.16, "guest_Bader_charge_e": 0.19, "guest_Hirshfeld_moment_muB": 0.18, "change_in_work_function_eV": -0.61, "segregation_energy_eV": -1.44}, "PBEsol": {"guest_Hirshfeld_moment_muB": 0.06}, "RPBE": {"guest_Hirshfeld_moment_muB": 0.14}, "change_in_work_of_separation_eV_per_guest": {"r²SCAN": -1.17, "PBEsol": -1.36, "RPBE": -1.13}, "at_this_coverage": {"r²SCAN": {"J_m2": -0.17, "percent_of_the_clean_work": -6.3}}, "agreement": "The methods agree on the sign. In r²SCAN, PBEsol and RPBE it lowers the work of separation of the interface. They span 0.23 eV, or 17% of the largest."}, "notes_on_the_results": {"doubts": ["In r²SCAN, PBEsol and RPBE, on the faces, the cell without the guest is magnetic, and the guest can change its moments.", "The clean NiSi2 parts more easily within itself, so this isn't where the joint would break, and its own atoms may also gain by staying on the other face."]}}, "structure": {"about": "The lowest form at the interface, relaxed in r²SCAN, in Å, from the guest outwards. The interface is normal to z.", "cell": [[11.424, 0.0, 0.0], [-5.712, 9.894, 0.0], [0.0, 0.0, 22.908]], "atoms": "Si 0.00 0.00 0.00; Si -0.37 2.33 0.29; Si -2.24 -0.91 0.11; Si 0.43 0.03 2.40; Si 2.14 -1.15 0.35; Si 1.78 1.29 -1.15; Si -0.06 -2.06 -1.41; Si -2.09 1.21 -1.42; Si -0.31 0.19 -2.85; C -1.31 0.56 3.03; C 0.81 -1.75 3.04; Si -2.60 -0.74 2.43; C 1.77 1.32 2.91; Ni 1.90 -3.15 -0.64; Ni -2.07 -3.00 -0.82; Ni 3.73 0.32 -0.33; Si -1.65 2.35 2.42; Ni 1.57 3.46 -0.32; Si -0.24 -3.91 0.14; Si -0.44 -3.10 2.42; Ni -2.17 3.35 -0.60; Ni 1.65 1.27 -3.48; Si 1.33 3.12 2.25; Ni -4.02 0.16 -0.84; Si 2.58 -2.16 2.47; Ni -0.21 -1.98 -3.72; Si 3.56 0.80 2.27; Si 3.59 2.56 0.29; Si 3.75 -1.97 -1.32; C -2.20 -2.54 3.00; Si 3.60 0.20 -2.75; Ni -2.18 1.29 -3.79; Si 1.74 -3.17 -2.93; Si -3.99 -2.00 -1.47; Si -4.17 2.19 0.14; Si -0.23 4.52 -1.34; Si 1.67 3.48 -2.74; C -0.41 3.67 2.99; Si 1.73 -0.92 -4.34; Si -2.11 -3.07 -3.03; Si -0.25 2.38 -4.35; Si -2.21 3.50 -2.90; Si -4.05 0.19 -3.05; C 3.96 -0.94 3.03; Si -2.12 -0.90 -4.54; Si -1.31 0.56 4.92; Si 0.84 -1.74 4.91; C -4.35 -0.19 3.00; Si 1.77 1.32 4.85; C -3.42 2.86 3.04; Ni 3.66 -1.95 -3.66; Si -4.73 1.61 2.41; Si 5.63 -1.00 0.09; C -0.90 -1.23 5.52; C -0.02 -4.86 3.04; C 0.02 1.84 5.49; Si 3.92 -4.28 0.13; C 3.02 -3.95 3.05; Ni -0.19 4.56 -3.67; Ni -4.01 -2.00 -3.80; C 2.64 4.33 2.99; C 2.17 -0.46 5.49; Si -2.20 -2.52 4.91; Si -3.98 4.59 0.14; Si 3.56 2.41 -4.30; Si -0.42 3.63 4.88; Si -0.24 -4.19 -4.46; Si 1.70 1.30 -5.84; Si -5.93 1.40 -1.31; Si -0.20 -1.97 -6.02; Si 5.71 -1.43 2.42; Si 3.95 -0.95 4.91; C -3.05 1.06 5.53; Ni 5.62 -3.14 -0.82; Si -4.08 2.40 -4.50; Si -3.95 4.61 2.47; Si -2.17 1.29 -6.06; Si -4.37 -0.20 4.91; C 1.28 -3.50 5.49; Si -3.47 2.84 4.92; C 3.09 2.56 5.49; Si -0.02 -4.82 4.92; Ni 1.75 -0.90 -6.63; Si 4.75 -4.46 2.40; Si 3.05 -3.98 4.92; Ni -5.99 3.64 -0.50; Si 2.64 4.34 4.89; Ni -0.22 2.38 -6.63; Si 5.55 -3.12 -3.03; C -3.96 -1.99 5.51; Si 3.63 -4.20 -4.45; Ni -5.98 1.31 -3.64; Si 5.53 -0.88 -4.50; C -2.17 4.13 5.48; C -1.77 -4.30 5.52; Ni -4.03 4.61 -3.88; Ni -2.15 -0.90 -6.87; Si 3.66 -2.01 -5.99; Si -0.15 0.18 -7.37; C 0.89 4.88 5.51; Si -5.87 3.58 -2.83; C -6.52 2.01 3.00; C 6.12 -3.22 2.99; Si -0.16 4.59 -5.99; C 4.38 -2.72 5.52; Si -4.00 -2.00 -6.09; Si -0.90 -1.23 7.42; Si 0.01 1.84 7.40; C 5.28 0.29 5.53; Si 2.16 -0.46 7.40; Ni 3.59 2.43 -6.60; Ni -0.24 -4.12 -6.83; C 0.41 0.06 8.03; Si -3.06 1.07 7.41; Si 3.62 0.25 -7.36; Si 1.27 -3.51 7.36; C -5.26 3.30 5.48; Si 1.76 -3.09 -7.49; Si 1.68 3.48 -7.36; Ni -4.08 2.34 -6.86; Si -7.04 3.73 2.39; Si 3.08 2.56 7.40; Si -6.57 2.04 4.89; C -2.64 -0.72 8.02; Si 6.13 -3.24 4.90; C -1.74 2.38 7.99; Si -5.93 1.29 -5.98; Si -2.12 3.46 -7.50; Si 7.49 -4.09 0.09; C -0.48 -3.02 8.01; Si -2.08 -3.06 -7.76; Si -3.96 -1.99 7.41; Si -4.01 4.60 -6.14; C 2.57 -2.25 7.99; C 1.34 3.10 8.03; Si -2.18 4.13 7.35; Si -1.77 -4.30 7.41; Si -4.02 0.21 -7.76; C 3.51 0.77 8.03; Ni 3.71 -4.20 -6.80; Ni 5.55 -0.93 -6.84; Si 0.88 4.87 7.41; Si 4.37 -2.73 7.41; Si 7.87 -3.79 2.40; Si 5.28 0.29 7.42; Si 1.87 -0.87 -8.99; Si -7.89 4.64 -1.27; Si -0.20 2.29 -8.99; Si -2.09 -0.87 -9.19; C -4.81 1.54 8.01; C -3.52 -3.77 8.02; Ni -0.06 0.12 -9.55; Si -5.26 3.31 7.35; Si 7.40 -4.20 -4.51; Ni -7.90 4.59 -3.62; C -3.96 4.61 7.83; Si 0.36 0.08 9.94; C 5.70 -1.48 8.02; Si 3.57 2.51 -8.99; Si 5.55 -3.12 -7.75; Si -0.07 -4.02 -9.27; Si -5.96 3.54 -7.50; Ni 3.68 0.34 -9.55; Si -2.65 -0.69 9.91; Ni 1.61 3.47 -9.55; Si -1.79 2.46 9.89; Ni 1.99 -3.05 -9.71; C 4.83 -4.48 8.01; Si -0.49 -3.07 9.92; Si -4.16 2.41 -9.27; Si 2.52 -2.32 9.89; Ni -2.15 3.28 -9.71; Si 1.37 3.12 9.94; Si 3.50 0.73 9.94; C -1.42 0.68 10.50; C 0.74 -1.73 10.49; Si 1.74 1.31 -10.48; C 1.74 1.31 10.53; Si 0.23 -1.88 -10.59; Si 5.55 -0.92 -9.19; Ni -2.01 -2.96 -10.17; Si -1.86 1.10 -10.59; Si -7.82 4.64 -5.97; Si 3.75 -4.35 -9.27; Ni 7.45 -4.15 -6.85; Ni -4.11 0.19 -10.17; C -2.27 -2.49 10.56; Si -4.77 1.56 9.92; C -0.39 3.71 10.49; Si -3.51 -3.78 9.91; C 3.87 -1.11 10.50; C -7.00 3.80 7.99; Si 3.73 -1.71 -10.59; C -3.55 2.95 10.39; Si -0.26 4.22 -10.59; Si -3.97 4.61 9.65; C -4.38 -0.26 10.56; C 0.10 -4.82 10.39; Si 5.67 -1.49 9.91; C 2.97 -4.10 10.39; Si -3.97 -1.99 -10.81; C 2.78 4.36 10.50; Si 4.78 -4.46 9.92; Ni -6.03 3.70 -9.71; Ni 5.64 -3.20 -10.17; Si -6.16 1.59 -10.59; Si -3.97 4.61 -10.85; C -6.54 1.96 10.49; Si 7.49 -4.17 -9.19; C 6.17 -3.21 10.56; Si -6.92 3.80 9.89; Si -8.06 4.54 -10.59"}, "run_times": ["relaxations with the learned potential PET-MAD, which propose the guest's sites, 3 runs (96 to 212 atoms): 72 to 514 s each on 16 vCPUs (AMD EPYC).", "r²SCAN relaxation, 8 runs (96 to 212 atoms): 52 to 375 s each on 8 vCPUs (AMD EPYC, Intel Xeon).", "r²SCAN single point, with a search for lower electronic states, in the DFT code, 2 runs (96 atoms): 371 to 416 s each on 8 vCPUs (AMD EPYC).", "PBEsol stresses of the perfect crystal, for its lattice, in the DFT code (3 atoms): 6 s on 16 vCPUs (AMD EPYC).", "PBEsol single point, with a search for lower electronic states, in the DFT code, 2 runs (96 atoms): 140 to 225 s each on 8 vCPUs (AMD EPYC, Intel Xeon).", "RPBE stresses of the perfect crystal, for its lattice, in the DFT code (3 atoms): 6 s on 16 vCPUs (AMD EPYC).", "RPBE single point, with a search for lower electronic states, in the DFT code, 2 runs (96 atoms): 216 to 258 s each on 8 vCPUs (AMD EPYC).", "r²SCAN single point, with a search for lower electronic states, in the DFT code, 4 runs (212 atoms): 854 to 1,202 s each on 16 vCPUs (AMD EPYC, Intel Xeon).", "PBEsol single point, with a search for lower electronic states, in the DFT code, 2 runs (212 atoms): 421 to 430 s each on 16 vCPUs (AMD EPYC).", "RPBE single point, with a search for lower electronic states, in the DFT code, 2 runs (212 atoms): 277 to 365 s each on 16 vCPUs (AMD EPYC, Intel Xeon).", "r²SCAN relaxation (212 atoms): 623 s on 16 vCPUs (AMD EPYC).", "r²SCAN relaxation, 7 runs (212 atoms): 18 to 29 s each on one H200.", "r²SCAN single point, with a search for lower electronic states, in the DFT code (212 atoms): 2,021 s on 32 vCPUs (AMD EPYC).", "r²SCAN single point, with a search for lower electronic states, in the DFT code, 5 runs (212 atoms): 35 to 104 s each on one H200.", "PBEsol single point, with a search for lower electronic states, in the DFT code, 3 runs (212 atoms): 25 to 54 s each on one H200.", "RPBE single point, with a search for lower electronic states, in the DFT code, 3 runs (212 atoms): 21 to 50 s each on one H200."]}